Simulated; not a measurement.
{"formula": "Ca2B5O9Cl·H2O", "space_group": "P1", "property": "second-order optical susceptibility", "method": {"name": "r²SCAN perturbation theory to third order, for the electrons at low frequency with the ions held", "program": "The DFT code, with our own scripts for the figures over directions", "known_error": "In our tests on 17 crystals with gaps over 1.5 eV in r²SCAN, a main entry was typically 15% from the one measured with infrared light and at worst 3 times it, in NaNO₂, and small entries were far rougher."}, "notes": ["The response has local fields but no excitons, and keeps r²SCAN's own gap, which is about 5.8 eV on its k-mesh, though a mesh can miss the band edges.", "d is half of χ⁽²⁾, in Voigt's notation with x along a and y in the plane of a and b. Symmetry, and Kleinman's at low frequency, gives the entries that aren't listed, and all change sign in the inverted crystal.", "A powder's d is Kurtz and Perry's root mean square over orientations, which ignores phase matching. The largest d is a size, without its sign.", "Miller's ratio is the powder's d over the cube of the mean linear susceptibility.", "The groups that contain hydrogen are held in one orientation here. In a real crystal such groups often turn or are disordered, which can average their share of the effect away.", "The remaining notes are on the crystal's structure and ground state.", "The gap in r²SCAN is typically 20 to 30% too narrow, by our tests."], "structure": {"cell": {"a": 6.272, "b": 6.464, "c": 6.563, "alpha": 74.04, "beta": 61.78, "gamma": 61.38}, "sites": [["Ca", "1a", 0, 0, 0], ["Ca", "1a", 0.1036, 0.5505, 0.5541], ["H", "1a", 0.6847, 0.5184, 1.0169], ["H", "1a", 0.9235, 0.4782, 0.0678], ["B", "1a", 0.0353, 0.0987, 0.5284], ["B", "1a", 0.3916, 0.997, 0.1326], ["B", "1a", 0.5037, 0.8779, 0.463], ["B", "1a", 0.6225, 0.4296, 0.5481], ["B", "1a", 0.6338, 0.0219, 0.6832], ["O", "1a", 0.1344, 0.0335, 0.2903], ["O", "1a", 0.2446, 0.0572, 0.5883], ["O", "1a", 0.4299, 0.9968, 0.9114], ["O", "1a", 0.469, 0.6551, 0.4997], ["O", "1a", 0.5208, 0.2694, 0.5897], ["O", "1a", 0.5857, 0.9441, 0.205], ["O", "1a", 0.7011, 0.8544, 0.5295], ["O", "1a", 0.8682, 0.3576, 0.5415], ["O", "1a", 0.8796, 0.969, 0.7006], ["O", "1a", 0.8769, 0.4339, 0.9694], ["Cl", "1a", 0.2901, 0.5296, 0.0806]], "relaxed_in": "r²SCAN", "starting_structure": "a measured one from the Crystallography Open Database"}, "values": {"powder_d_pm_per_V": 0.92, "largest_d_with_pump_and_harmonic_polarised_alike_pm_per_V": 1.25, "light_polarised_for_that_d": "at θ = 15° from z and φ = 10° from x", "d_pm_per_V": {"d33": -0.95, "d22": 0.92, "d31": 0.8, "d13": -0.77, "d11": 0.69, "d16": -0.32, "d32": 0.32, "d12": -0.29, "d14": -0.12, "d23": 0.0}, "refractive_indices_for_light_polarised": {"at θ = 42° from z and φ = 79° from x": 1.637, "at θ = 48° from z and φ = −104° from x": 1.647, "at θ = 88° from z and φ = −13° from x": 1.684}, "miller_ratio_pm_per_V": 0.174}, "ground_state": {"method": "r²SCAN", "program": "dft", "energy_above_hull_meV_per_atom": 0, "magnetic_order": "none"}, "run_times": {"this_property": ["r²SCAN DFPT Raman tensors and χ⁽²⁾ with their ground state (20 atoms, 3×3×3 k-mesh, further k-points of its own for the field's response): 71 s on 16 vCPUs (Intel Xeon)."]}}